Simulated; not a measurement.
{"series": "Ions by the loss of Cl from InCl(NH2)ₙ, in the gas", "what_changes": "the number of NH2 ligands, n", "about": "These values are gathered from the members' own records, and the series may have further members that aren't given here. A pair of members is compared in the methods that have both. The methods disagree on it if two put it in opposite orders, each by more than any stated margin, and it's otherwise too close to tell if one is within that margin. Signs are counted likewise. A percentage is null where the mean size is within the margin. Agreement between methods doesn't show that they're right.", "quantities": [{"quantity": "the threshold at 0 K of dissociative attachment, with the electron on what is lost, in eV", "methods_and_checks": ["A threshold is the least energy that an electron has to bring for the parts at rest, with no barrier or resonance calculated, and a negative one means that the step gives out energy. Single points in PySCF, in a triple-zeta basis with diffuse functions (quadruple zeta for CCSD(T)), on ωB97X-D3(BJ) structures, with a shared spin–orbit shift and, unless the value is vertical, zero-point energy. A member may never have been made. Each ion has the lowest form that any start reached. Other isomers weren't searched for, and may lie lower. Thresholds of attachment aren't checked against measurements."], "members": [{"member": "e⁻ + InCl(NH2) → In(NH2) + Cl⁻", "ωB97M-V": -1.31, "PBE0-D3(BJ)": -1.18, "r²SCAN-D4": -1.1, "B2GP-PLYP-D3(BJ)": -1.33, "CCSD(T)": -1.34}, {"member": "e⁻ + InCl(NH2)2 → In(NH2)2 + Cl⁻", "ωB97M-V": 0.5, "PBE0-D3(BJ)": 0.46, "r²SCAN-D4": 0.38, "B2GP-PLYP-D3(BJ)": 0.49, "CCSD(T)": 0.53}], "agreement": {"margin": 0.05, "all methods": {"on_each_member's_sign": {"agree": 2, "disagree": 0}, "on_each_pair's_order": {"agree": 1, "disagree": 0}}, "PBE0-D3(BJ) against ωB97M-V": {"on_each_member's_sign": {"agree": 2, "disagree": 0}, "on_each_pair's_order": {"agree": 1, "disagree": 0}, "mean_difference": 0.045, "mean_absolute_difference_as_percent_of_the_mean_size": 9.4, "mean_absolute_difference_in_changes_between_members_as_percent_of_their_mean_size": 9.4}, "r²SCAN-D4 against ωB97M-V": {"on_each_member's_sign": {"agree": 2, "disagree": 0}, "on_each_pair's_order": {"agree": 1, "disagree": 0}, "mean_difference": 0.045, "mean_absolute_difference_as_percent_of_the_mean_size": 18.2, "mean_absolute_difference_in_changes_between_members_as_percent_of_their_mean_size": 18.2}, "B2GP-PLYP-D3(BJ) against ωB97M-V": {"on_each_member's_sign": {"agree": 2, "disagree": 0}, "on_each_pair's_order": {"agree": 1, "disagree": 0}, "mean_difference": -0.015, "mean_absolute_difference_as_percent_of_the_mean_size": 1.7, "mean_absolute_difference_in_changes_between_members_as_percent_of_their_mean_size": 0.6}, "CCSD(T) against ωB97M-V": {"on_each_member's_sign": {"agree": 2, "disagree": 0}, "on_each_pair's_order": {"agree": 1, "disagree": 0}, "mean_difference": 0.0, "mean_absolute_difference_as_percent_of_the_mean_size": 3.3, "mean_absolute_difference_in_changes_between_members_as_percent_of_their_mean_size": 3.3}}}, {"quantity": "the threshold at 0 K of dissociative ionisation, in eV", "methods_and_checks": ["A threshold is the least energy that an electron has to bring for the parts at rest, with no barrier or resonance calculated, and a negative one means that the step gives out energy. Single points in PySCF, in a triple-zeta basis with diffuse functions (quadruple zeta for CCSD(T)), on ωB97X-D3(BJ) structures, with a shared spin–orbit shift and, unless the value is vertical, zero-point energy. A member may never have been made. Each ion has the lowest form that any start reached. Other isomers weren't searched for, and may lie lower. The check that follows covers only the members that are marked as within it. On 16 measured thresholds of dissociative ionisation (of halomethanes, three hydrides and three carbonyls), ωB97M-V is off by a mean of 0.25 eV (2.1%), which passes the limit of 3% that was set beforehand, as do its trends."], "members": [{"member": "e⁻ + InCl(NH2) → In(NH2)⁺ + Cl + 2 e⁻", "ωB97M-V": 10.18, "PBE0-D3(BJ)": 10.16, "r²SCAN-D4": 10.33, "B2GP-PLYP-D3(BJ)": 10.04, "CCSD(T)": 10.11}, {"member": "e⁻ + InCl(NH2)2 → In(NH2)2⁺ + Cl + 2 e⁻", "ωB97M-V": 10.72, "PBE0-D3(BJ)": 10.64, "r²SCAN-D4": 10.73, "B2GP-PLYP-D3(BJ)": 10.66, "CCSD(T)": 10.75}], "agreement": {"margin": 0.05, "all methods": {"on_each_member's_sign": {"agree": 2, "disagree": 0}, "on_each_pair's_order": {"agree": 1, "disagree": 0}}, "PBE0-D3(BJ) against ωB97M-V": {"on_each_member's_sign": {"agree": 2, "disagree": 0}, "on_each_pair's_order": {"agree": 1, "disagree": 0}, "mean_difference": -0.05, "mean_absolute_difference_as_percent_of_the_mean_size": 0.5, "mean_absolute_difference_in_changes_between_members_as_percent_of_their_mean_size": 11.1}, "r²SCAN-D4 against ωB97M-V": {"on_each_member's_sign": {"agree": 2, "disagree": 0}, "on_each_pair's_order": {"agree": 1, "disagree": 0}, "mean_difference": 0.08, "mean_absolute_difference_as_percent_of_the_mean_size": 0.8, "mean_absolute_difference_in_changes_between_members_as_percent_of_their_mean_size": 25.9}, "B2GP-PLYP-D3(BJ) against ωB97M-V": {"on_each_member's_sign": {"agree": 2, "disagree": 0}, "on_each_pair's_order": {"agree": 1, "disagree": 0}, "mean_difference": -0.1, "mean_absolute_difference_as_percent_of_the_mean_size": 1.0, "mean_absolute_difference_in_changes_between_members_as_percent_of_their_mean_size": 14.8}, "CCSD(T) against ωB97M-V": {"on_each_member's_sign": {"agree": 2, "disagree": 0}, "on_each_pair's_order": {"agree": 1, "disagree": 0}, "mean_difference": -0.02, "mean_absolute_difference_as_percent_of_the_mean_size": 0.5, "mean_absolute_difference_in_changes_between_members_as_percent_of_their_mean_size": 18.5}}}]}